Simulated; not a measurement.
{"formula": "C2H2N8O3Pb", "space_group": "C2/c", "property": "lattice thermal conductivity", "of": {"temperature_K": 600}, "method": {"name": "the phonons' Boltzmann equation with three-phonon, four-phonon and isotope scattering, and wave-like tunnelling between branches, on forces from r²SCAN+rVV10", "program": "The DFT code, phono3py 4.13 and FourPhonon 1.3, with our own scripts for the force constants", "known_error": "In our tests near 300 K, some in PBEsol, crystals that were too anharmonic for this method or had imaginary modes came out at 0.3 to 4 times the measured value."}, "notes": ["Wavevectors q are in the reciprocal axes of the conventional cell.", "The vibrations are calculated without spin–orbit coupling, which can shift them with such heavy atoms.", "The remaining notes are on the crystal's structure and ground state.", "The gap in r²SCAN+rVV10 is typically 20 to 30% too narrow, by our tests."], "caution": "Some of these results are doubtful; see the notes after them.", "structure": {"cell": {"a": 14.314, "b": 6.464, "c": 8.454, "beta": 121.34}, "sites": [["Pb", "4e", 0, 0.1003, 0.25], ["C", "8f", 0.2421, 0.2382, 0.91], ["O", "4e", 0, 0.481, 0.25], ["O", "8f", 0.0744, 0.2109, 0.0239], ["N", "8f", 0.1483, 0.1992, 0.753], ["N", "8f", 0.1708, 0.2026, 0.6185], ["N", "8f", 0.1789, 0.2428, 0.1317], ["N", "8f", 0.2252, 0.2623, 0.3148], ["H", "8f", 0.0179, 0.4258, 0.853]], "relaxed_in": "r²SCAN+rVV10", "starting_structure": "a measured one from the Crystallography Open Database"}, "values": {"conductivity_W_per_m_K": null}, "ground_state": {"method": "r²SCAN+rVV10", "program": "dft", "energy_above_hull_meV_per_atom": 492, "magnetic_order": "none"}, "notes_on_the_results": {"notes": ["The conductivity isn't settled, since the calculation gives its phonons a mean width of 45.5% of their frequencies, counting none as over 100%, which is too wide for the method, whose limit is 8%. That width may be the method's error, since the crystal has stiff bonds, with phonons up to 3538 cm⁻¹, and where such bonds swing, as in a molecular ion, this method can overstate four-phonon scattering. Without four-phonon scattering, whose calculated rates are unsure once they are so high, the mean width would be 6.7%. The fitted force constants give no imaginary phonon.", "The solution itself came to 1.38 W/(m K), as a mean over directions. That and the figures below may be far off, and count as no values. In our tests, crystals that were too anharmonic mostly came out at 0.4 to 0.9 times their measured conductivities, but CuI at 4 times. The force constants were fitted to the forces in 70 randomly displaced supercells, with Born charges found by perturbation theory with r²SCAN.", "By direction, the solution came to 1.22 W/(m K) along a, 0.78 along b and 2.08 along c, and its principal values are 0.78, 1.17 and 2.19. The lowest lies along b. These values by direction aren't settled, since the mesh of phonons is too coarse for them.", "The heat capacity is 2.95 MJ/(m³ K). In displacements as large as classical thermal motion's, the cubic forces are 15% of the harmonic ones. The strongest bonds set that figure, which says little of a loosely held atom. Over all the modes, most of which carry little heat, the phonons' widths are on average 45.5% of their frequencies, and would be 6.7% without four-phonon scattering. Four-phonon collisions make 52% of the scattering of those that carry the heat.", "Half of the heat is carried by phonons below 37 cm⁻¹, and nine tenths below 168, in a spectrum that reaches 3538 and whose widest gap runs from 1663 to 3490. Half is carried by free paths of over 2.0 nm, in modes that hold 0.35% of the heat capacity. Half is carried by phonons that are faster than 1.7 km/s, and half by those that live longer than 1.3 ps. These medians follow whichever modes still carry the heat, so more scattering can raise them.", "By frequency, in steps of 25 cm⁻¹ from zero, the shares of the heat are 24, 48, 5, 6, 3, 2, 2, 3 and 1%, with 5% above 225. By branch, counted from the lowest at each wavevector, the first 6 carry 34, 21, 18, 2, 1 and 1%, and the other 90 together 23%.", "These are the 8 modes with the largest shares of the heat on this mesh of 150 wavevectors, each with its number of equivalent wavevectors, its frequency, speed and lifetime, and their joint share: branch 3 at q = (0, 1/5, 0), ×2, 37 cm⁻¹, 3.3 km/s, 2.4 ps, 7.6%; branch 2 at q = (0, 0, 1/5), ×2, 29 cm⁻¹, 2.8 km/s, 3.7 ps, 6.4%; branch 1 at q = (0, 1/5, 0), ×2, 17 cm⁻¹, 1.6 km/s, 7.4 ps, 5.4%; branch 1 at q = (1/3, 0, −1/5), ×2, 14 cm⁻¹, 1.7 km/s, 8.0 ps, 5.4%; branch 1 at q = (0, 1/5, 1/5), ×4, 31 cm⁻¹, 1.8 km/s, 2.5 ps, 3.6%; branch 1 at q = (0, 0, 1/5), ×2, 14 cm⁻¹, 1.7 km/s, 5.3 ps, 3.5%; branch 1 at q = (1/3, 0, 0), ×2, 18 cm⁻¹, 1.9 km/s, 4.0 ps, 3.3%; branch 2 at q = (1/3, 0, −1/5), ×2, 24 cm⁻¹, 2.5 km/s, 1.9 ps, 2.6%. The modes nearest Γ also stand for the longer waves that the mesh misses, so their shares, and those of the lowest frequencies, depend on the mesh. The four-phonon rates are sampled at random, so the lifetime and share of a mode that is scattered mostly that way can be far off.", "It would be 22% higher without four-phonon scattering, the same with one isotope of each element, and the same by relaxation times, which treat every collision as resisting the flow. Tunnelling between modes gives 91% of it, or 1.3 W/(m K), which is left out of the shares of the heat above. In grains of 100 nm, whose walls scatter every phonon, it is 1.38 W/(m K), or 100% as much. That includes 1.3 W/(m K) of tunnelling, which was calculated again with the walls' scattering added to the modes' widths. Of the heat in those grains, tunnelling aside, half is carried below 37 cm⁻¹ and nine tenths below 171, and the lowest three branches carry 72%. Tunnelling isn't calculated again for the mean values without four-phonon scattering and with one isotope of each element, but is held at 1.3 W/(m K).", "By the fitted force constants, the lowest optical mode at Γ is 51 cm⁻¹, moving the atoms mostly along b, with 98% of its kinetic energy on Pb; and the lowest mode of the waves that double the cell, at the zone-boundary point q = (1, 0, 0), is 32 cm⁻¹, moving the atoms mostly along c, with 97% of its kinetic energy on Pb. Under 40 cm⁻¹ the fit can be off by tens of cm⁻¹, and can hide a weak instability. A mode can be low because its atoms are heavy, so these shares needn't show which atom is held most loosely.", "At 600 K its phonons are strongly damped. Heat then also shifts their frequencies, which is left out, and can change the value by a third or more. The widths and the four-phonon share may be too high, and the conductivity too low, since the crystal has stiff bonds, with phonons up to 3538 cm⁻¹, and where such bonds swing, as in a molecular ion, this method can overstate four-phonon scattering. Hydrogen's zero-point motion is large, and its effect on the force constants is left out. In our test, r²SCAN gave LiH 1.5 times its measured conductivity, and NaH 3 times a pressed pellet's.", "A separate calculation of its harmonic spectrum, by frozen waves, found no imaginary mode at its own wavevectors."]}, "run_times": {"this_property": ["Drawing of randomly displaced supercells: 4 s on 4 vCPUs (Intel Xeon).", "r²SCAN+rVV10 single point, 74 runs: from 4 s (96 atoms, 2 k-points) to 38 s (160 atoms, 6 k-points) on 16 vCPUs, summing to 16 min.", "r²SCAN DFPT permittivity and Born charges with their ground state (32 atoms, 36 k-points, further k-points of its own for the field's response): 13 s on 16 vCPUs (AMD EPYC).", "phono3py and FourPhonon, phonon Boltzmann transport with three-phonon scattering and randomly sampled four-phonon processes, after a fit of force constants to given forces (32 atoms, 150 three-phonon q-points): 7.4 min on 16 vCPUs (AMD EPYC).", "Together these used 6.4 vCPU-hours."]}}